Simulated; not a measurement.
{"formula": "Sr2Ru12P7", "space_group": "P-6", "property": "Bader charges", "method": {"name": "r²SCAN, with Bader's analysis of the density", "program": "our DFT code", "known_error": "In our tests on over 100 crystals, our DFT code's and VASP's mean charges of an element differed by 0.01 e in the median, and by about 0.3 e at most, in perchlorates, where our DFT code's match a calculation with all the electrons."}, "notes": ["Sites are numbered by element in the order of the structure's list, and are given only where an element's atoms differ by 0.05 e or more.", "A Bader charge is not an oxidation state: in a salt it's usually smaller, and in an alloy it also counts how the atoms share the space.", "Our own script averages the atoms' charges, and gives any maximum of the density on a bond between two like atoms of a non-metal or metalloid to those atoms.", "Electrons between the atoms, as in an electride, count as an atom's unless the density has a maximum there."], "values": {"mean_charges_e": {"Sr": 1.33, "Ru": -0.03, "P": -0.33}, "charges_of_unlike_sites_e": {"Ru1": -0.07, "Ru2": -0.06, "Ru3": -0.12, "Ru4": 0.13, "P1": -0.05, "P2": -0.35, "P3": -0.4}, "mean_basin_volumes_Å3": {"Sr": 15.3, "Ru": 15.0, "P": 13.6}}, "structure": {"cell": {"a": 9.452, "c": 3.957}, "sites": [["Sr", "1a", 0, 0, 0], ["Sr", "1d", "1/3", "2/3", 0.5], ["Ru", "3j", 0.0864, 0.3948, 0], ["Ru", "3j", 0.399, 0.2245, 0], ["Ru", "3k", 0.0576, 0.7699, 0.5], ["Ru", "3k", 0.5484, 0.1299, 0.5], ["P", "1e", "2/3", "1/3", 0], ["P", "3j", 0.086, 0.6449, 0], ["P", "3k", 0.2739, 0.0477, 0.5]], "relaxed_in": "r²SCAN", "starting_structure": "a calculated one from the Alexandria database"}, "ground_state": {"method": "r²SCAN", "program": "our DFT code", "energy_above_hull_meV_per_atom": 40, "magnetic_order": "none"}, "run_times": {"this_property": ["Our DFT code, r²SCAN single point with Bader charges (21 atoms, 351 k-points): 35 s on 16 vCPUs (AMD EPYC)."]}}